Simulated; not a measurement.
{"material": "amorphous La₀.₅Sm₀.₅O₁.₀₉N₀.₂₇ on Si", "family": "amorphous insulators on silicon, germanium and other cubic channels", "design": {"channel": "Si", "host": "La", "guest": "Sm", "share": 0.5, "nitrogen": 0.2}, "what": "one periodic stack of amorphous La₀.₅Sm₀.₅O₁.₀₉N₀.₂₇ and Si(001), with two interfaces", "formula": "La22Sm22N14O61Si88", "method": "A stack is periodic, with two abrupt interfaces on Si(001), and has no native oxide, interlayer, hydrogen or fixed charge. The insulator has just enough extra anions to take the electrons of the faces' cut bonds. The insulator was melted and quenched between the faces by the learned potential PET-MAD, with every mass set to 25 u, under restraints that keep the channel whole, its back bonds free of anions, the anions apart and the film unpolarised. Then r²SCAN relaxed it for up to about eight steps at one k-point, with the channel's inner planes held, and lined up the two sides by the potentials at their atoms. The insulator's edges are medians over 6 cells of the glass alone, which PET-MAD quenched and r²SCAN relaxed. They are from PBE0 with 1/ε∞ of exact exchange, in one snapshot of PET-MAD's zero-point and 300 K vibrations. The channel's edges are HSE06's at r²SCAN's lattice, with the valence edge raised as spin–orbit coupling raises r²SCAN's. The code is our DFT code, but for the channel's lattice and spin–orbit shift and the glass's ε∞, which are VASP's.", "check_against_measurements": {"summary": "This method failed its check, against internal photoemission from one group on 12 channels and photoemission from seven groups on silicon. Between channels, a change in the insulator's conduction edge over the channel's valence edge was 0.68 eV off (root mean square), where 0.5 was allowed and predicting no change gives 0.70. A change of insulator was 0.69 eV off for electrons, against 0.64, and 0.87 for holes, against 0.92. Without silica, both were about twice as far off as predicting no change. Against internal photoemission, the conduction edges of insulators other than silica lay 0.5 eV too low on silicon, on average, and 0.5 eV too high on germanium. Barriers for holes were 0.7 eV too high on average, and Al₂O₃'s and HfO₂'s on silicon 0.9 to 2.3 eV too high. Nine of the alloy channels weren't compared, SiGe among them. The channel's gap, which the barrier for electrons subtracts, is unchecked, as are the density, the permittivity and the bonds.", "properties": {}}, "known_limit": "Where our DFT code holds a lanthanide's 4f shell in the core, it uses pslibrary's PAW files with an added f projector. That projector was set by agreement with VASP, so a repeat in VASP isn't wholly independent.", "caveats": ["The potential feels no long-range field, and it sets where the ions near the interface end up, and so the interface's dipole. Melting eight pairs again in r²SCAN moved their mean barriers by up to 0.7 eV, and the standard errors leave that out.", "A stack has a gap if r²SCAN gives it over 0.3 eV at its one k-point. The others are averaged in, and the mean is unsound if they are the majority.", "The learned potential treated Sm as Y. DFT has Sm with its 4f shell in the core, so the edges leave out any 4f levels.", "By our own rule, a cell is partly crystallised if its cations' strongest Bragg peak is over half a perfect crystal's. Glassy ones have 0.15 to 0.4 of it, and some lie between.", "The hybrid's gaps of these glasses can miss those of real films by about 2 eV either way. Silica's is 9.9 eV against a measured 8.9 (Afanas'ev and Stesmans, 2000)."], "against_photoemission": "This very pair wasn't compared. In the check's AlLaO₃ on Si, the insulator's conduction edge over the channel's valence edge is within 0.1 eV of one group's measured value, and the barrier for holes is 0.36 eV above what follows from that group's gap of the insulator. In the check's LaLuO₃ on Si, the insulator's conduction edge over the channel's valence edge is 0.12 eV below one group's measured value, and the barrier for holes is 0.21 eV above what follows from that group's gap of the insulator. In the check's LaScO₃ on Si, the insulator's conduction edge over the channel's valence edge is 0.18 eV below one group's measured value, and the barrier for holes is within 0.1 eV of what follows from that group's gap of the insulator. Nitrogen moves the valence edge, and this design may miss by another amount.", "this_stack": {"electron_barrier_ev": 1.015, "hole_barrier_ev": 1.27, "r2scan_gap_at_one_k_point_ev": 0.889}, "mean_of_all_stacks": {"electron_barrier_ev": 1.211, "hole_barrier_ev": 1.074, "percent_with_a_gap": 90.0}, "partly_crystallised": false, "strongest_bragg_peak_of_the_cations": 0.254, "mean_atom_of_the_channel_faces": {"bonds_to_insulator_anions": 2.0, "bonds_to_insulator_cations": 0.0, "bonds_along_the_face": 0.0, "share_with_under_four_bonds": 0.0}, "largest_force_left_ev_angstrom": 0.117, "quench_ps": 13.8, "structure_from_learned_potential": {"lattice_angstrom": [[10.88, 0.0, 0.0], [0.0, 10.88, 0.0], [0.0, 0.0, 32.507]], "sites_fractional": [["Si", 0.0239, 0.0207, 0.416], ["Si", 0.2417, 0.2352, 0.4164], ["Si", 0.0072, 0.5251, 0.4213], ["Si", 0.2097, 0.728, 0.4189], ["Si", 0.5143, 0.0187, 0.4244], ["Si", 0.7226, 0.2378, 0.4217], ["Si", 0.5236, 0.5142, 0.4239], ["Si", 0.7339, 0.729, 0.4174], ["Si", 0.1232, 0.3831, 0.3803], ["Si", 0.3783, 0.1207, 0.3756], ["Si", 0.1198, 0.8719, 0.3733], ["Si", 0.371, 0.6225, 0.3829], ["Si", 0.6226, 0.3772, 0.3774], ["Si", 0.8697, 0.1294, 0.3806], ["Si", 0.6216, 0.8773, 0.3802], ["Si", 0.8723, 0.6223, 0.375], ["Si", 0.9992, 0.2529, 0.3373], ["Si", 0.251, 0.9978, 0.3338], ["Si", 0.9947, 0.7482, 0.3331], ["Si", 0.2521, 0.5003, 0.3368], ["Si", 0.4999, 0.2506, 0.3348], ["Si", 0.7497, 0.9995, 0.3369], ["Si", 0.4958, 0.7494, 0.3379], ["Si", 0.7483, 0.497, 0.3342], ["Si", 0.125, 0.125, 0.2928], ["Si", 0.375, 0.375, 0.2928], ["Si", 0.125, 0.625, 0.2928], ["Si", 0.375, 0.875, 0.2928], ["Si", 0.625, 0.125, 0.2928], ["Si", 0.875, 0.375, 0.2928], ["Si", 0.625, 0.625, 0.2928], ["Si", 0.875, 0.875, 0.2928], ["Si", 0.0, 0.0, 0.251], ["Si", 0.25, 0.25, 0.251], ["Si", 0.0, 0.5, 0.251], ["Si", 0.25, 0.75, 0.251], ["Si", 0.5, 0.0, 0.251], ["Si", 0.75, 0.25, 0.251], ["Si", 0.5, 0.5, 0.251], ["Si", 0.75, 0.75, 0.251], ["Si", 0.125, 0.375, 0.2092], ["Si", 0.375, 0.125, 0.2092], ["Si", 0.125, 0.875, 0.2092], ["Si", 0.375, 0.625, 0.2092], ["Si", 0.625, 0.375, 0.2092], ["Si", 0.875, 0.125, 0.2092], ["Si", 0.625, 0.875, 0.2092], ["Si", 0.875, 0.625, 0.2092], ["Si", 0.0, 0.25, 0.1673], ["Si", 0.25, 0.0, 0.1673], ["Si", 0.0, 0.75, 0.1673], ["Si", 0.25, 0.5, 0.1673], ["Si", 0.5, 0.25, 0.1673], ["Si", 0.75, 0.0, 0.1673], ["Si", 0.5, 0.75, 0.1673], ["Si", 0.75, 0.5, 0.1673], ["Si", 0.125, 0.125, 0.1255], ["Si", 0.375, 0.375, 0.1255], ["Si", 0.125, 0.625, 0.1255], ["Si", 0.375, 0.875, 0.1255], ["Si", 0.625, 0.125, 0.1255], ["Si", 0.875, 0.375, 0.1255], ["Si", 0.625, 0.625, 0.1255], ["Si", 0.875, 0.875, 0.1255], ["Si", 0.0034, 0.9967, 0.0835], ["Si", 0.2551, 0.246, 0.083], ["Si", 0.0042, 0.4961, 0.0839], ["Si", 0.2554, 0.744, 0.0834], ["Si", 0.5014, 0.0014, 0.0829], ["Si", 0.7519, 0.2503, 0.0839], ["Si", 0.5068, 0.4969, 0.082], ["Si", 0.7553, 0.7447, 0.0831], ["Si", 0.1313, 0.3728, 0.0424], ["Si", 0.3835, 0.129, 0.0384], ["Si", 0.1309, 0.8705, 0.0421], ["Si", 0.3817, 0.6193, 0.0401], ["Si", 0.6433, 0.3818, 0.0391], ["Si", 0.8782, 0.1246, 0.0437], ["Si", 0.6335, 0.8766, 0.0432], ["Si", 0.8827, 0.6179, 0.0399], ["Si", 0.9868, 0.2642, 0.0027], ["Si", 0.2804, 0.9659, 0.0007], ["Si", 0.0368, 0.7191, 0.9998], ["Si", 0.2349, 0.5126, 0.9984], ["Si", 0.5432, 0.2398, 0.9974], ["Si", 0.7421, 0.0227, 0.9992], ["Si", 0.4878, 0.7716, 0.0015], ["Si", 0.796, 0.468, 0.9908], ["O", 0.0204, 0.9681, 0.4629], ["Sm", 0.8063, 0.1848, 0.8255], ["O", 0.1502, 0.0974, 0.61], ["La", 0.4997, 0.2428, 0.5017], ["N", 0.0148, 0.475, 0.8764], ["N", 0.7831, 0.2791, 0.8874], ["Sm", 0.0688, 0.5046, 0.5155], ["La", 0.3573, 0.8817, 0.906], ["N", 0.3858, 0.8687, 0.9816], ["La", 0.3524, 0.7699, 0.5194], ["Sm", 0.5512, 0.7286, 0.6059], ["N", 0.7963, 0.9554, 0.9549], ["La", 0.3838, 0.2099, 0.8452], ["La", 0.7396, 0.4374, 0.6277], ["N", 0.1369, 0.6186, 0.9802], ["O", 0.499, 0.3052, 0.9537], ["O", 0.3989, 0.2473, 0.563], ["La", 0.6522, 0.784, 0.8158], ["Sm", 0.8263, 0.2442, 0.5291], ["Sm", 0.3921, 0.6228, 0.8311], ["N", 0.2262, 0.959, 0.5347], ["O", 0.8056, 0.3863, 0.8018], ["O", 0.9565, 0.8367, 0.7085], ["La", 0.5952, 0.4162, 0.7883], ["O", 0.5773, 0.2121, 0.814], ["La", 0.1923, 0.6888, 0.6059], ["O", 0.0076, 0.3305, 0.5392], ["N", 0.34, 0.3504, 0.6721], ["O", 0.6297, 0.6243, 0.434], ["Sm", 0.6013, 0.0543, 0.7711], ["O", 0.1125, 0.3544, 0.7464], ["Sm", 0.5115, 0.2399, 0.6823], ["O", 0.7644, 0.1423, 0.7538], ["La", 0.2215, 0.1486, 0.7396], ["O", 0.7893, 0.6391, 0.6397], ["O", 0.9627, 0.3767, 0.6674], ["O", 0.4508, 0.0953, 0.7274], ["O", 0.2318, 0.9331, 0.7193], ["O", 0.2566, 0.0961, 0.8062], ["O", 0.0557, 0.1826, 0.9658], ["O", 0.5083, 0.454, 0.4695], ["O", 0.489, 0.0712, 0.6387], ["O", 0.5827, 0.5562, 0.8648], ["O", 0.8907, 0.1383, 0.5832], ["Sm", 0.1641, 0.4482, 0.6832], ["Sm", 0.4168, 0.9257, 0.682], ["La", 0.0866, 0.9538, 0.6629], ["O", 0.4323, 0.09, 0.9026], ["Sm", 0.0126, 0.9748, 0.9384], ["O", 0.292, 0.4434, 0.9577], ["Sm", 0.7637, 0.7574, 0.9712], ["O", 0.6597, 0.1154, 0.539], ["La", 0.9066, 0.2922, 0.7293], ["N", 0.1031, 0.6339, 0.4426], ["O", 0.5279, 0.6259, 0.7783], ["O", 0.2327, 0.629, 0.6994], ["O", 0.2168, 0.0112, 0.957], ["O", 0.2552, 0.8195, 0.4558], ["O", 0.6914, 0.2419, 0.6498], ["O", 0.7968, 0.7656, 0.4615], ["La", 0.4611, 0.5718, 0.7012], ["Sm", 0.0364, 0.9958, 0.5616], ["O", 0.0192, 0.1089, 0.7108], ["O", 0.7068, 0.881, 0.7523], ["Sm", 0.09, 0.0204, 0.838], ["O", 0.541, 0.5118, 0.632], ["N", 0.6352, 0.1242, 0.9835], ["O", 0.4864, 0.8878, 0.5627], ["O", 0.6709, 0.7047, 0.5481], ["La", 0.2871, 0.2206, 0.9473], ["O", 0.7038, 0.9943, 0.8322], ["Sm", 0.2546, 0.0191, 0.4725], ["O", 0.6148, 0.1337, 0.4321], ["Sm", 0.6886, 0.0797, 0.6091], ["O", 0.7255, 0.3961, 0.5542], ["N", 0.1735, 0.4735, 0.6099], ["O", 0.3832, 0.6377, 0.5786], ["Sm", 0.3455, 0.0397, 0.587], ["N", 0.9015, 0.3656, 0.9751], ["O", 0.9834, 0.1449, 0.797], ["La", 0.7938, 0.479, 0.8722], ["O", 0.0282, 0.8389, 0.6048], ["O", 0.0266, 0.8822, 0.7948], ["O", 0.1984, 0.6243, 0.8089], ["O", 0.4687, 0.819, 0.8409], ["O", 0.5912, 0.3977, 0.7204], ["Sm", 0.9867, 0.2831, 0.9095], ["O", 0.3375, 0.6504, 0.8977], ["La", 0.658, 0.9115, 0.5157], ["Sm", 0.3736, 0.4189, 0.6037], ["O", 0.1568, 0.6852, 0.5319], ["O", 0.9366, 0.4721, 0.462], ["O", 0.7452, 0.2913, 0.4678], ["O", 0.9708, 0.7689, 0.9556], ["O", 0.5632, 0.7195, 0.9601], ["La", 0.1198, 0.6443, 0.9054], ["O", 0.2874, 0.8865, 0.6332], ["O", 0.1905, 0.2489, 0.8841], ["O", 0.9164, 0.6209, 0.5318], ["O", 0.1318, 0.1279, 0.4238], ["N", 0.5334, 0.7589, 0.6769], ["La", 0.137, 0.4201, 0.8181], ["O", 0.14, 0.8782, 0.8899], ["O", 0.3033, 0.234, 0.4626], ["N", 0.7314, 0.8871, 0.6227], ["O", 0.962, 0.0856, 0.8862], ["O", 0.8835, 0.89, 0.5333], ["N", 0.467, 0.9846, 0.4728], ["La", 0.141, 0.7563, 0.7514], ["Sm", 0.8491, 0.7548, 0.5859], ["La", 0.4936, 0.5291, 0.9313], ["O", 0.3629, 0.4148, 0.8229], ["La", 0.6636, 0.1071, 0.9115], ["O", 0.7429, 0.5478, 0.9507], ["Sm", 0.9954, 0.7798, 0.4893], ["La", 0.0521, 0.2863, 0.6071], ["Sm", 0.9022, 0.9805, 0.7535], ["Sm", 0.7425, 0.7922, 0.6823], ["La", 0.7335, 0.5474, 0.5024]]}, "structure_after_r2scan": {"lattice_angstrom": [[10.88, 0.0, 0.0], [0.0, 10.88, 0.0], [0.0, 0.0, 32.507]], "sites_fractional": [["Si", 0.0213, 0.0292, 0.4167], ["Si", 0.244, 0.2387, 0.4132], ["Si", 0.0063, 0.5163, 0.4219], ["Si", 0.2062, 0.7261, 0.4167], ["Si", 0.5165, 0.0138, 0.4208], ["Si", 0.7139, 0.2413, 0.4183], ["Si", 0.5212, 0.5198, 0.422], ["Si", 0.7369, 0.7298, 0.4147], ["Si", 0.1236, 0.3842, 0.3788], ["Si", 0.3774, 0.1182, 0.3741], ["Si", 0.114, 0.874, 0.3739], ["Si", 0.3703, 0.6266, 0.3815], ["Si", 0.6155, 0.3798, 0.3753], ["Si", 0.8678, 0.1335, 0.3799], ["Si", 0.6255, 0.8777, 0.3777], ["Si", 0.8728, 0.6165, 0.3749], ["Si", 0.0002, 0.2531, 0.3365], ["Si", 0.2479, 0.9957, 0.3336], ["Si", 0.9933, 0.7465, 0.3332], ["Si", 0.2522, 0.502, 0.3359], ["Si", 0.4978, 0.2491, 0.3335], ["Si", 0.7519, 0.0015, 0.3358], ["Si", 0.4971, 0.7498, 0.3367], ["Si", 0.7471, 0.4962, 0.3334], ["Si", 0.125, 0.125, 0.2928], ["Si", 0.375, 0.375, 0.2928], ["Si", 0.125, 0.625, 0.2928], ["Si", 0.375, 0.875, 0.2928], ["Si", 0.625, 0.125, 0.2928], ["Si", 0.875, 0.375, 0.2928], ["Si", 0.625, 0.625, 0.2928], ["Si", 0.875, 0.875, 0.2928], ["Si", 0.0, 0.0, 0.251], ["Si", 0.25, 0.25, 0.251], ["Si", 0.0, 0.5, 0.251], ["Si", 0.25, 0.75, 0.251], ["Si", 0.5, 0.0, 0.251], ["Si", 0.75, 0.25, 0.251], ["Si", 0.5, 0.5, 0.251], ["Si", 0.75, 0.75, 0.251], ["Si", 0.125, 0.375, 0.2092], ["Si", 0.375, 0.125, 0.2092], ["Si", 0.125, 0.875, 0.2092], ["Si", 0.375, 0.625, 0.2092], ["Si", 0.625, 0.375, 0.2092], ["Si", 0.875, 0.125, 0.2092], ["Si", 0.625, 0.875, 0.2092], ["Si", 0.875, 0.625, 0.2092], ["Si", 0.0, 0.25, 0.1673], ["Si", 0.25, 0.0, 0.1673], ["Si", 0.0, 0.75, 0.1673], ["Si", 0.25, 0.5, 0.1673], ["Si", 0.5, 0.25, 0.1673], ["Si", 0.75, 0.0, 0.1673], ["Si", 0.5, 0.75, 0.1673], ["Si", 0.75, 0.5, 0.1673], ["Si", 0.125, 0.125, 0.1255], ["Si", 0.375, 0.375, 0.1255], ["Si", 0.125, 0.625, 0.1255], ["Si", 0.375, 0.875, 0.1255], ["Si", 0.625, 0.125, 0.1255], ["Si", 0.875, 0.375, 0.1255], ["Si", 0.625, 0.625, 0.1255], ["Si", 0.875, 0.875, 0.1255], ["Si", 0.0007, 0.9986, 0.0839], ["Si", 0.2528, 0.2481, 0.0836], ["Si", 0.0028, 0.4976, 0.0843], ["Si", 0.2526, 0.7462, 0.0835], ["Si", 0.499, 0.0034, 0.0833], ["Si", 0.7495, 0.2514, 0.0842], ["Si", 0.5038, 0.4994, 0.0826], ["Si", 0.753, 0.7467, 0.0831], ["Si", 0.1287, 0.374, 0.043], ["Si", 0.3793, 0.1314, 0.0394], ["Si", 0.1257, 0.8725, 0.0426], ["Si", 0.377, 0.6199, 0.0404], ["Si", 0.6378, 0.3838, 0.0402], ["Si", 0.8731, 0.1232, 0.0439], ["Si", 0.6287, 0.8776, 0.0432], ["Si", 0.8791, 0.6181, 0.0406], ["Si", 0.9812, 0.2663, 0.0048], ["Si", 0.275, 0.9698, 0.0024], ["Si", 0.0317, 0.7214, 0.0007], ["Si", 0.2296, 0.5148, 0.9988], ["Si", 0.5358, 0.2437, 0.9991], ["Si", 0.7338, 0.0259, 0.9988], ["Si", 0.4803, 0.7723, 0.0019], ["Si", 0.7872, 0.4702, 0.9926], ["O", 0.0173, 0.9862, 0.4649], ["Sm", 0.8014, 0.1918, 0.8263], ["O", 0.1447, 0.1053, 0.6072], ["La", 0.506, 0.2551, 0.4983], ["N", 0.0045, 0.4888, 0.8749], ["N", 0.7698, 0.297, 0.8883], ["Sm", 0.0836, 0.4949, 0.5214], ["La", 0.3525, 0.8882, 0.9081], ["N", 0.3803, 0.8732, 0.9835], ["La", 0.365, 0.7735, 0.5162], ["Sm", 0.5543, 0.721, 0.6051], ["N", 0.7846, 0.9614, 0.9536], ["La", 0.3664, 0.2256, 0.8461], ["La", 0.7344, 0.4345, 0.6233], ["N", 0.1319, 0.6214, 0.9812], ["O", 0.4928, 0.3074, 0.9548], ["O", 0.4041, 0.2541, 0.5592], ["La", 0.6464, 0.7945, 0.8161], ["Sm", 0.8336, 0.244, 0.5224], ["Sm", 0.3771, 0.6355, 0.8292], ["N", 0.2309, 0.9574, 0.5317], ["O", 0.7967, 0.3997, 0.8008], ["O", 0.9488, 0.8353, 0.7077], ["La", 0.5844, 0.4246, 0.79], ["O", 0.567, 0.2216, 0.819], ["La", 0.195, 0.7055, 0.6015], ["O", 0.0314, 0.2958, 0.5364], ["N", 0.3102, 0.3562, 0.668], ["O", 0.6299, 0.6274, 0.4308], ["Sm", 0.5741, 0.0623, 0.7741], ["O", 0.0839, 0.3703, 0.7424], ["Sm", 0.4965, 0.2534, 0.6811], ["O", 0.7402, 0.1536, 0.7539], ["La", 0.1949, 0.1632, 0.7384], ["O", 0.7594, 0.642, 0.6347], ["O", 0.9326, 0.3972, 0.6634], ["O", 0.4261, 0.1131, 0.7275], ["O", 0.2063, 0.9491, 0.7178], ["O", 0.2509, 0.1109, 0.804], ["O", 0.051, 0.187, 0.9676], ["O", 0.5029, 0.4653, 0.4683], ["O", 0.4839, 0.076, 0.6395], ["O", 0.5654, 0.5553, 0.8645], ["O", 0.8798, 0.1534, 0.5845], ["Sm", 0.1403, 0.467, 0.68], ["Sm", 0.4017, 0.9324, 0.683], ["La", 0.0669, 0.9636, 0.6584], ["O", 0.4235, 0.0966, 0.9029], ["Sm", 0.0032, 0.9845, 0.9392], ["O", 0.2856, 0.4472, 0.9576], ["Sm", 0.7543, 0.7595, 0.9726], ["O", 0.66, 0.1192, 0.5333], ["La", 0.875, 0.3012, 0.7238], ["N", 0.1025, 0.6284, 0.439], ["O", 0.52, 0.6343, 0.7767], ["O", 0.2266, 0.6456, 0.6963], ["O", 0.2132, 0.015, 0.9584], ["O", 0.2415, 0.8151, 0.4557], ["O", 0.6911, 0.2476, 0.6528], ["O", 0.8019, 0.7649, 0.4586], ["La", 0.4498, 0.5808, 0.7016], ["Sm", 0.0354, 0.0176, 0.5531], ["O", 0.9927, 0.1226, 0.7041], ["O", 0.6894, 0.8885, 0.7528], ["Sm", 0.0859, 0.0265, 0.8373], ["O", 0.5307, 0.4997, 0.6331], ["N", 0.6283, 0.1296, 0.9848], ["O", 0.4933, 0.8928, 0.5623], ["O", 0.6721, 0.7083, 0.5425], ["La", 0.2792, 0.2237, 0.949], ["O", 0.7001, 0.9979, 0.8324], ["Sm", 0.2612, 0.022, 0.4687], ["O", 0.6127, 0.1318, 0.4307], ["Sm", 0.6847, 0.0856, 0.6075], ["O", 0.7378, 0.4007, 0.5494], ["N", 0.1496, 0.4862, 0.5996], ["O", 0.3845, 0.6373, 0.5761], ["Sm", 0.3456, 0.0477, 0.585], ["N", 0.8939, 0.3678, 0.9781], ["O", 0.9802, 0.1526, 0.792], ["La", 0.7822, 0.4919, 0.8721], ["O", 0.0325, 0.8512, 0.5977], ["O", 0.0098, 0.8874, 0.7944], ["O", 0.1791, 0.6354, 0.8051], ["O", 0.4618, 0.8347, 0.8399], ["O", 0.5764, 0.4075, 0.7225], ["Sm", 0.979, 0.2987, 0.911], ["O", 0.3271, 0.6603, 0.8979], ["La", 0.6622, 0.9138, 0.511], ["Sm", 0.3598, 0.424, 0.5998], ["O", 0.1706, 0.6866, 0.529], ["O", 0.9423, 0.4595, 0.4633], ["O", 0.7295, 0.3035, 0.4635], ["O", 0.9661, 0.7737, 0.957], ["O", 0.5496, 0.7208, 0.9593], ["La", 0.1116, 0.6533, 0.9063], ["O", 0.2747, 0.8959, 0.6322], ["O", 0.1833, 0.2494, 0.8864], ["O", 0.9257, 0.6228, 0.5302], ["O", 0.1298, 0.1367, 0.4213], ["N", 0.5217, 0.7611, 0.6756], ["La", 0.1156, 0.4365, 0.8132], ["O", 0.1347, 0.8826, 0.8906], ["O", 0.3099, 0.2429, 0.4587], ["N", 0.7489, 0.8998, 0.6267], ["O", 0.9483, 0.0987, 0.8839], ["O", 0.8756, 0.8996, 0.5303], ["N", 0.4706, 0.9663, 0.4679], ["La", 0.1229, 0.7687, 0.7482], ["Sm", 0.851, 0.7602, 0.5838], ["La", 0.4831, 0.5312, 0.9311], ["O", 0.3412, 0.4227, 0.8185], ["La", 0.6478, 0.1244, 0.9123], ["O", 0.7306, 0.5451, 0.9521], ["Sm", 0.0145, 0.78, 0.4878], ["La", 0.0398, 0.2876, 0.6082], ["Sm", 0.8854, 0.9903, 0.7519], ["Sm", 0.7352, 0.7915, 0.6836], ["La", 0.7442, 0.553, 0.498]]}, "definitions": "The barrier for holes is the channel's valence edge less the insulator's, and that for electrons is the insulator's conduction edge less the channel's. By our own rule, the glass's valence edge passes over one filled level for every 20 anions, which in oxides usually puts it 0.2 to 0.7 eV under the highest, and with nitrogen can put it further. Its conduction edge passes over up to as many empty levels that are spread over fewer than ten atoms.", "run_times": ["r²SCAN and HSE06 on the channel's crystal in our DFT code (8 atoms): 26 s on 16 vCPUs (Intel Xeon).", "melt, quench and vibrations of the glass with PET-MAD, 6 runs (90 atoms): 851 to 1,238 s each on 4 vCPUs (AMD EPYC, Intel Xeon).", "r²SCAN relaxation of the glass in our DFT code, 6 runs (90 atoms): 146 to 1,116 s each on 16 vCPUs (AMD EPYC, Intel Xeon).", "levels of the glass in our DFT code, once with HSE06 and twice with dielectric-dependent PBE0, 6 runs (90 atoms): 323 to 559 s each on 16 vCPUs (AMD EPYC).", "melt and quench of the insulator on the channel with PET-MAD, 10 runs (207 atoms): 811 to 1,069 s each on 16 vCPUs (AMD EPYC, Intel Xeon).", "r²SCAN relaxation of the stack in our DFT code, 10 runs (207 atoms): 183 to 457 s each on 16 vCPUs (AMD EPYC, Intel Xeon)."]}